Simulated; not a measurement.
{"formula": "TiPd5Sb", "space_group": "P4/mmm", "property": "relaxed structure and formation energy", "method": {"name": "r²SCAN", "program": "dft", "known_error": "On alloys and other crystals with few anions or none in our tests, it missed measured formation enthalpies by 0.05 eV per atom and volumes by 1.5% on average. Its competing phases and elements may have used any of our builds. Put on one zero, their energies agreed within 0.13 meV per atom in nine of ten, but about one magnetic run in fifty ended in another state."}, "notes": ["A learned potential took the relaxation's first steps, and DFT finished it. No distortion of lower symmetry was looked for, except any that an order of spins or orbitals brings, so the crystal may be unstable against one.", "The values with spin–orbit coupling rest on a further run, with no atom moved. All the others leave it out.", "The hull is built from a list of measured and predicted phases of these elements, in the same method. Most of those were relaxed by a learned potential and then loosely by DFT, which in a few left the potential's cell as it was.", "In our tests the cohesive energies of 22 transition metals missed by 0.4 eV per atom on average, and a compound carries its elements' errors in proportion.", "The states at the Fermi level are averaged over about 0.1 eV.", "A label such as Pd1 counts that element's sites, in the structure's order.", "The formation energy is relative to ω-Ti (lower in r²SCAN than its usual form), fcc Pd (ferromagnetic in r²SCAN, unlike the real metal; the moments lower that metal by about 10 meV per Pd atom) and rhombohedral Sb.", "Our list of phases has no other structure of this formula, so none was compared."], "structure": {"cell": {"a": 3.953, "c": 7.493}, "sites": [["Ti", "1a", 0, 0, 0], ["Pd", "1c", 0.5, 0.5, 0], ["Pd", "4i", 0, 0.5, 0.2538], ["Sb", "1d", 0.5, 0.5, 0.5]], "relaxed_in": "r²SCAN", "before_relaxation": {"source": "a calculated one from the Alexandria database", "space_group": "P4/mmm", "cell": {"a": 3.996, "c": 7.523}, "sites": [["Ti", "1a", 0, 0, 0], ["Pd", "1c", 0.5, 0.5, 0], ["Pd", "4i", 0, 0.5, 0.2546], ["Sb", "1d", 0.5, 0.5, 0.5]]}}, "values": {"formation_energy_eV_per_atom": -0.537, "energy_above_hull_meV_per_atom": 31, "cohesive_energy_eV_per_atom": 4.5, "band_gap_eV": 0.0, "states_at_fermi_level_per_eV_per_atom": 0.35, "unenhanced_sommerfeld_coefficient_mJ_per_K2_per_mol_of_atoms": 0.83, "density_g_per_cm3": 9.95, "volume_Å3_per_atom": 16.73, "magnetic_order": "none", "formation_energy_with_spin_orbit_eV_per_atom": -0.532, "band_gap_with_spin_orbit_eV": 0.0, "states_at_fermi_level_with_spin_orbit_per_eV_per_atom": 0.36, "dimensions_of_bonding": 3, "is_polar": false, "nearest_neighbours_Å": {"Pd–Sb": 2.7, "Pd–Pd": 2.74, "Ti–Pd": 2.74}, "neighbours": {"Ti": "12 Pd (8 at 2.74 and 4 at 2.80 Å) [cuboctahedron]", "Pd1": "8 Pd at 2.74 Å and 4 Ti at 2.80 Å [cuboctahedron]", "Pd2": "2 Sb at 2.70 Å, 2 Ti at 2.74 Å and 6 Pd (2 at 2.74 and 4 at 2.80 Å)", "Sb": "8 Pd at 2.70 Å [distorted cube]"}, "shortest_distances_of_other_pairs_Å": {"Ti–Ti": 3.95, "Sb–Sb": 3.95}, "lowest_mixture_of_other_formulas": [{"formula": "TiPd3", "space_group": "P6_3/mmc", "share_of_atoms": 0.498, "formation_energy_eV_per_atom": -0.658, "structure_is_from": "the Materials Project"}, {"formula": "Pd8Sb3", "space_group": "R-3c", "share_of_atoms": 0.435, "formation_energy_eV_per_atom": -0.45, "structure_is_from": "the Materials Project"}, {"formula": "Ti3Pd4Sb4", "space_group": "I-42m", "share_of_atoms": 0.067, "formation_energy_eV_per_atom": -0.656, "structure_is_from": "OQMD"}], "energy_above_that_mixture_meV_per_atom": 31}, "notes_on_the_results": {"notes": ["No lower state came from starting with parallel or opposed spins."]}, "run_times": {"relaxation_and_ground_state": ["The learned potential PET-MAD, first guess at the structure, which DFT may not use (7 atoms): 13 s on 4 vCPUs (AMD EPYC).", "r²SCAN single point, 12 runs: from 6 s (7 atoms, 300 k-points, light settings) to 20 s (14 atoms, 196 k-points, spin-polarised, light settings) on 4 vCPUs (AMD EPYC), summing to 2.4 min.", "r²SCAN single point (14 atoms, 192 k-points, spin-polarised, light settings): 17 s on 16 vCPUs (Intel Xeon).", "r²SCAN relaxation (7 atoms, 384 k-points, 4 steps): 12 s on 4 vCPUs (AMD EPYC).", "r²SCAN single point with band energies (7 atoms, 384 k-points, bands at 175 k-points): 15 s on 4 vCPUs (AMD EPYC).", "r²SCAN single point with density of states (7 atoms, 144 k-points, 1,152-point k-mesh for the density of states): 14 s on 4 vCPUs (AMD EPYC).", "r²SCAN+SOC single point with density of states (7 atoms, 144 k-points, 1,152-point k-mesh for the density of states): 16 s on 16 vCPUs (Intel Xeon).", "Together these used 22 vCPU-minutes."]}}